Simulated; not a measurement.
{"formula": "Rb4Hg3Cl10", "space_group": "I4/mmm", "property": "refractive index and optical absorption", "method": {"name": "r²SCAN+rVV10 by independent particles, moved to HSE06's gap, without excitons, local fields, phonons or spin–orbit coupling", "program": "dft", "known_error": "In our tests on 54 crystals with direct gaps over 1.2 eV, it missed the refractive index measured below the gap by 3% on average, while Abbe numbers were about a quarter too high, and absorption near the edge was often only half the measured."}, "notes": ["The onsets share the error of HSE06's gap. In our tests on 150 semiconductors to which it gave 1 to 4 eV, HSE06 missed the measured gap by 0.3 eV on average, and was up to about 1 eV too narrow in ionic ones."], "caution": "Some of these results are doubtful; see the notes after them.", "values": {"refractive_index_at_long_wavelengths": 1.87, "electronic_permittivity": 3.5, "refractive_index_at_589_nm": 1.96, "refractive_index_at_589_nm_by_polarisation": {"across c": 1.97, "along c": 1.96}, "birefringence_at_long_wavelengths": 0.001, "birefringence_at_589_nm": 0.009, "abbe_number": null, "onset_of_direct_absorption_at_1_per_μm_eV": 2.67, "onset_above_band_gap_eV": 1.59, "onset_of_direct_absorption_at_10_per_μm_eV": 3.83, "direct_absorption_at_589_nm_per_μm": 0, "efficiency_of_an_ideal_solar_cell_0.5_μm_thick_by_direct_absorption_percent": 2.8}, "structure": {"cell": {"a": 5.265, "c": 36.604}, "sites": [["Rb", "4e", 0, 0, 0.3025], ["Rb", "4e", 0, 0, 0.432], ["Hg", "2a", 0, 0, 0], ["Hg", "4e", 0, 0, 0.1445], ["Cl", "4c", 0, 0.5, 0], ["Cl", "4e", 0, 0, 0.0714], ["Cl", "4e", 0, 0, 0.2145], ["Cl", "8g", 0, 0.5, 0.1384]], "relaxed_in": "r²SCAN+rVV10", "starting_structure": "a calculated one from the Alexandria database"}, "ground_state": {"method": "r²SCAN+rVV10", "program": "dft", "energy_above_hull_meV_per_atom": 32, "magnetic_order": "none"}, "notes_on_the_results": {"notes": ["Every transition is moved up by 0.76 eV, which makes the least direct gap 2.66 eV, as in HSE06. The band gap in HSE06 is 1.07 eV, and without phonons nothing is absorbed between the two.", "The transition across r²SCAN+rVV10's least direct gap, at Γ, is allowed: its Kane energy 2|p|²/m is 1.67 eV, as a mean over polarisations (2.5 across c and 0.00 along c). That is summed over the 2 transitions within about 0.03 eV of the lowest. Another strong transition lies only 0.08 eV higher, and isn't counted.", "The polarisations' onsets lie close together: their spread, from where one reaches 1 per μm to where all do, is 0.08 eV.", "Up to 10 eV, the mean ε₂, smoothed by 0.1 eV, has peaks of 0.80 at 3.0 eV, 3.5 at 5.0 eV and 1.7 at 7.1 eV.", "The mean index rises by 0.1249 from 656 to 486 nm, for an Abbe number of 7.7, which doesn't count, since the crystal absorbs at or near those wavelengths.", "Sunlight (AM1.5G) offers 44.8 mA/cm² above the band gap of 1.07 eV, of which a film 500 nm thick on a mirror, with no reflection at its front, absorbs 4.3 by direct transitions. With only the radiative loss of a perfect absorber with that gap, a film's efficiency would be 2.8%. With so indirect a gap a real film also absorbs with a phonon's help, as silicon does, and could be far more efficient.", "Spin–orbit coupling, which is left out, narrows the least direct gap by 0.05 eV, and may move the onsets by as much.", "The remaining notes are on the crystal's structure and ground state.", "In r²SCAN+rVV10, a gap as narrow as this crystal's is often half the real one, or less."]}, "run_times": {"this_property": ["HSE06 single point with band energies (17 atoms, 25 k-points, bands at 4 k-points): 22 s on 16 vCPUs (AMD EPYC).", "r²SCAN+rVV10 single point with independent-particle optics (17 atoms, 81 k-points, 172 bands, k·p interpolation between the k-points): 2.2 min on 4 vCPUs (Intel Xeon).", "r²SCAN+rVV10 single point with independent-particle optics (17 atoms, 81 k-points, 1 k-point for the optics, 32 empty bands): 59 s on 4 vCPUs (Intel Xeon).", "Together these used 19 vCPU-minutes."]}}